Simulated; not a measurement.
{"formula": "Y3Ga2Sn3", "space_group": "Cmcm", "property": "electric field gradients and quadrupole couplings", "method": {"name": "r²SCAN", "program": "dft", "known_error": "In our tests on 74 crystals, 83 quadrupole couplings of various elements lay typically 10% from the measured ones, and within 25% four times in five, though small ones can be far off."}, "notes": ["The gradients are for atoms at rest. Vzz is the tensor's principal value of largest size. A coupling is the size of eQVzz/h, for the isotope's tabulated quadrupole moment Q (Stone, IAEA, INDC(NDS)-0833, 2021). A site's number counts its element's sites in the structure's order.", "Spin–orbit coupling is left out, which can move the gradients at and beside Sn. In our tests it moved some heavy elements' by next to nothing, and Bi's in Bi₂Se₃ by over half."], "caution": "Some of these results are doubtful; see the notes after them.", "values": {"sites": {"Y1": {"Vzz_1e21_V_per_m2": -1.34, "asymmetry": 0.12}, "Y2": {"Vzz_1e21_V_per_m2": 2.0, "asymmetry": 0.34}, "Ga": {"Vzz_1e21_V_per_m2": 4.66, "asymmetry": 0.88, "Vzz_axis": "towards a neighbouring Sn", "isotope": "69Ga", "quadrupole_coupling_size_MHz": 19.3, "highest_NQR_line_MHz": 10.8}, "Sn1": {"Vzz_1e21_V_per_m2": -11.8, "asymmetry": 0.25}, "Sn2": {"Vzz_1e21_V_per_m2": 7.13, "asymmetry": 0.6}}}, "structure": {"cell": {"a": 9.814, "b": 7.878, "c": 9.962}, "sites": [["Y", "4c", 0, 0.1395, 0.25], ["Y", "8e", 0.2999, 0, 0], ["Ga", "8f", 0, 0.1776, 0.541], ["Sn", "4c", 0, 0.5266, 0.25], ["Sn", "8g", 0.202, 0.7957, 0.25]], "relaxed_in": "r²SCAN", "starting_structure": "a guess, made by putting other elements into another crystal's structure, and relaxing or resizing it with learned potentials"}, "ground_state": {"method": "r²SCAN", "program": "dft", "energy_above_hull_meV_per_atom": 43, "magnetic_order": "none"}, "notes_on_the_results": {"notes": ["By Löwdin's projections, Ga's p orbital along the axis of Vzz holds 0.64 electrons, and the two across it 0.79 each on average. These counts move charge from anions to cations, so they compare only between sites with like neighbours, and to about 0.03 electron. In our tests an imbalance of under 0.2 electron followed the gradient poorly.", "At Y1, Y2, Sn1 and Sn2, a coarser mesh of k-points may change the gradient by up to a quarter, or by 0.04 × 10²¹ V/m² where it is small.", "Where the asymmetry is near 1, Vzz's sign and axis say little."]}, "run_times": {"this_property": ["r²SCAN single point with electric field gradients, 2 runs (16 atoms): 13 s (240 k-points) and 23 s (500 k-points) on 16 vCPUs (AMD EPYC).", "r²SCAN single point (16 atoms, 240 k-points): 20 s on 16 vCPUs (AMD EPYC).", "Together these used 15 vCPU-minutes."]}}